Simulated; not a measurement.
{"material": "amorphous SiO₂/largely crystalline HfO₂ with an oxide layer of 50% Ag and 50% Ba", "family": "dipole layers between amorphous silica and largely crystalline hafnia", "design": {"dopant": "Ag", "codopant": "Ba", "share": 50}, "added_cations_1e14_per_cm2": {"Ag": 3.63, "Ba": 3.63}, "method": "Learned potentials made this structure. NEP89 quenched the two films, and PET-MAD relaxed them, and then, with every mass set to 25 u, melted the middle of the stack at 5000 K, held it at 3200 K for 4.5 ps, cooled it to 1400 K in 9 ps and then to 100 K, and relaxed it. r²SCAN at 500 eV (PAW, Γ point, dipole correction) then relaxed it for up to 12 steps, towards 0.12 eV/Å. Atoms tagged 0 stayed where the potentials put them, and those tagged 2 moved as one body. The undoped stacks' and crystalline oxides' values were calculated beforehand in the DFT code, with the same PAW files. A threshold shift is the vacuum step of a blank, which is the same stack with a layer of HfO₂, less this stack's.", "check_against_measurements": "This method missed its check: for six elements, differences between mean shifts were 0.32 V off, where 0.25 was allowed and predicting no change gives 0.44. That supports a large change's direction, and not its size. The other quantities are unchecked. No measured shift was compared for Ag. No measured shift was compared for Ba.", "limits": "There is no silicon channel, gate metal or fixed charge, and the layer was put at the interface by hand. The potentials have no explicit long-range electrostatics. PET-MAD's energies favour large dipoles more than r²SCAN's do, so it probably exaggerates differences between layers. The slab's free faces can set its gap. The melt's height is fixed by an assumed volume for each oxide, which the added thickness mostly repeats.", "note": "This is one small glass. Its step scatters from glass to glass by 0.6 to 1.2 V, depending on the layer, so only the mean of many is a prediction. A state's shares are as the DFT code divides it among the atoms, and another division would give other shares.", "zero_of_the_shifts": "The blank only adds HfO₂ to HfO₂, which should shift nothing, yet its vacuum step lies 0.26 ± 0.05 V from that of the stack with no layer, for an unknown cause. So the zero of these shifts is unsure by about that much, and those from the blank were mostly more negative than the measured ones.", "threshold_shift_of_all_cells_V": {"mean": -1.157, "standard_error": 0.089, "cells": 121, "mean_from_the_stack_with_no_layer": -0.899}, "r2SCAN": {"vacuum_step_hafnia_less_silica_eV": 0.329, "slab_gap_eV": 2.714, "highest_filled_state_shares": {"Si": 0.0, "O": 0.6, "Hf": 0.04, "Ba": 0.0, "Ag": 0.36}, "lowest_empty_state_shares": {"Si": 0.08, "O": 0.57, "Hf": 0.06, "Ba": 0.06, "Ag": 0.23}, "threshold_shift_V": -1.49, "largest_force_left_eV_per_angstrom": 0.211, "dopants": {"Ag": {"effective_coordination_number": 3.74, "oxygen_bond_angstrom": 2.343, "share_of_its_oxygens_on_Si": 0.25, "share_of_its_oxygens_on_Hf": 0.75}, "Ba": {"effective_coordination_number": 5.35, "oxygen_bond_angstrom": 2.667, "share_of_its_oxygens_on_Si": 0.25, "share_of_its_oxygens_on_Hf": 0.75}}, "Si_O_Si_bridges": 47, "oxygens_on_one_Si": 3, "O_O_bonds": 0}, "structure_from_the_learned_potentials": {"cell_angstrom": [10.5, 10.5, 30.0], "elements": "Si Si O O Si O Si O Si Si O O O O O O Si O O Si O O Si O O O O O Si O O O O Si O O Si Si O O Si O Si Si O O Si Si O O O O O O Si O O O O O O O Si O O Si O Si Si O O Si O O O O O O Hf O Hf O O O Hf O O O O O O O Hf O O Hf O O O Hf O Hf Hf Hf Hf O Hf O Hf Hf O Hf O O O O O Hf O O Hf Hf O O Hf Hf O O O O O O O O O Hf Hf O O O Hf O Hf Hf Ba O O O Ba Ag Ag O Ag O Ba Ba Ag O", "tags": "01010000111000011101111001001111111001100001110001010110001110011110111022211112211121111122122211112122122121122121211221212111121112221121111211111111111111", "positions_angstrom": [[4.026, 0.804, 6.461], [8.125, 3.778, 12.048], [7.85, 9.579, 5.615], [7.701, 6.536, 10.532], [6.425, 9.243, 6.373], [7.815, 1.216, 8.829], [9.622, 6.257, 6.29], [5.628, 2.714, 9.108], [4.871, 7.91, 11.261], [2.803, 2.442, 11.125], [1.406, 5.528, 11.98], [0.784, 2.546, 5.77], [5.471, 4.987, 5.821], [0.204, 5.222, 5.59], [9.85, 6.064, 7.909], [5.508, 7.744, 9.774], [6.942, 2.106, 9.894], [1.833, 9.808, 9.729], [6.724, 6.075, 7.882], [6.479, 6.434, 9.477], [10.491, 4.361, 10.046], [3.667, 3.726, 10.64], [0.513, 4.232, 11.561], [9.876, 7.841, 5.943], [8.093, 5.905, 5.781], [4.386, 9.414, 11.659], [2.8, 4.302, 5.709], [1.184, 4.244, 7.783], [7.533, 6.707, 12.319], [6.43, 1.313, 11.243], [1.582, 6.292, 9.453], [2.219, 1.848, 9.756], [5.994, 1.056, 14.0], [4.713, 4.021, 9.396], [5.574, 5.193, 10.021], [3.598, 0.368, 7.994], [8.024, 10.09, 8.738], [1.987, 6.688, 10.968], [5.969, 7.366, 12.342], [4.524, 2.376, 6.305], [1.084, 0.961, 6.073], [5.212, 10.276, 5.989], [9.383, 9.387, 6.185], [8.708, 9.454, 11.624], [9.673, 4.199, 12.448], [3.681, 1.478, 12.073], [1.238, 4.073, 6.171], [2.177, 0.593, 8.783], [4.113, 4.438, 7.962], [2.61, 9.529, 17.619], [6.049, 7.687, 5.974], [3.538, 6.934, 11.254], [2.629, 0.649, 5.593], [7.967, 9.492, 10.212], [7.0, 1.165, 12.783], [6.734, 9.429, 7.975], [9.28, 9.691, 7.79], [1.032, 0.646, 7.661], [7.938, 3.246, 10.516], [1.462, 2.963, 11.914], [1.094, 7.958, 11.429], [10.432, 10.447, 5.492], [4.257, 4.004, 6.405], [8.035, 10.408, 12.749], [7.918, 2.506, 13.058], [1.15, 9.546, 11.155], [10.166, 10.149, 11.357], [0.467, 5.274, 8.803], [3.542, 10.418, 12.649], [8.007, 6.623, 13.917], [1.94, 10.207, 12.379], [6.55, 6.152, 6.288], [5.462, 9.847, 23.696], [7.928, 8.428, 22.354], [2.913, 9.971, 23.809], [7.268, 10.114, 20.142], [1.744, 0.035, 20.067], [0.056, 1.098, 21.738], [4.804, 4.534, 17.318], [10.436, 9.998, 23.852], [9.764, 1.424, 23.5], [6.74, 0.563, 16.939], [0.054, 8.235, 21.681], [0.998, 2.988, 20.154], [9.531, 4.762, 23.367], [8.805, 7.963, 12.15], [1.738, 6.213, 20.033], [7.548, 6.617, 20.403], [7.847, 8.349, 18.102], [0.134, 4.948, 21.684], [3.024, 6.628, 23.737], [7.952, 4.576, 22.183], [6.598, 1.461, 19.506], [0.528, 3.087, 23.646], [8.397, 6.454, 23.827], [6.684, 10.032, 22.126], [8.822, 4.375, 19.11], [8.662, 1.49, 18.675], [5.451, 5.078, 21.65], [1.257, 10.442, 16.22], [5.492, 1.372, 21.891], [8.915, 8.049, 19.824], [4.167, 8.31, 23.248], [1.857, 3.083, 22.12], [5.13, 0.252, 15.689], [2.68, 8.337, 21.834], [1.569, 10.034, 22.203], [0.682, 4.267, 17.456], [4.219, 1.124, 23.5], [0.042, 1.173, 19.641], [3.444, 3.994, 15.786], [9.589, 8.103, 23.404], [0.337, 6.514, 23.708], [5.399, 8.37, 21.592], [2.758, 4.876, 21.893], [6.183, 4.759, 15.964], [5.745, 1.814, 24.508], [7.045, 4.542, 19.956], [5.13, 8.804, 16.081], [8.615, 3.034, 24.208], [6.893, 6.402, 22.31], [2.035, 3.01, 16.694], [8.003, 0.944, 22.778], [7.109, 2.757, 20.875], [4.287, 5.011, 23.402], [3.33, 7.814, 15.874], [1.193, 1.742, 15.245], [3.512, 1.066, 16.542], [5.649, 5.579, 18.87], [3.443, 3.088, 23.571], [9.846, 9.772, 19.157], [3.249, 6.81, 14.282], [3.327, 2.948, 18.295], [5.516, 6.84, 23.684], [2.697, 1.219, 21.979], [1.651, 6.538, 22.139], [0.266, 4.893, 19.373], [1.083, 1.326, 17.857], [5.975, 4.367, 24.188], [10.029, 6.775, 18.991], [3.078, 0.828, 18.659], [9.774, 10.234, 16.193], [8.444, 10.172, 17.622], [6.804, 2.881, 23.269], [4.666, 4.903, 13.705], [3.785, 6.396, 17.166], [7.136, 4.975, 12.368], [3.756, 10.166, 14.191], [5.313, 8.181, 18.994], [6.636, 7.118, 15.592], [1.717, 7.989, 18.82], [4.866, 0.456, 19.217], [3.725, 5.346, 19.848], [1.462, 8.612, 15.446], [8.321, 3.421, 16.727], [0.043, 7.064, 14.09], [10.424, 1.349, 13.518], [6.282, 3.188, 18.393]]}, "structure_after_r2SCAN": {"cell_angstrom": [10.5, 10.5, 30.0], "elements": "Si Si O O Si O Si O Si Si O O O O O O Si O O Si O O Si O O O O O Si O O O O Si O O Si Si O O Si O Si Si O O Si Si O O O O O O Si O O O O O O O Si O O Si O Si Si O O Si O O O O O O Hf O Hf O O O Hf O O O O O O O Hf O O Hf O O O Hf O Hf Hf Hf Hf O Hf O Hf Hf O Hf O O O O O Hf O O Hf Hf O O Hf Hf O O O O O O O O O Hf Hf O O O Hf O Hf Hf Ba O O O Ba Ag Ag O Ag O Ba Ba Ag O", "tags": "01010000111000011101111001001111111001100001110001010110001110011110111022211112211121111122122211112122122121122121211221212111121112221121111211111111111111", "positions_angstrom": [[4.026, 0.804, 6.461], [8.096, 3.761, 12.013], [7.85, 9.579, 5.615], [7.771, 6.52, 10.485], [6.425, 9.243, 6.373], [7.815, 1.216, 8.829], [9.622, 6.257, 6.29], [5.628, 2.714, 9.108], [4.876, 7.918, 11.289], [2.784, 2.46, 11.079], [1.393, 5.54, 11.966], [0.784, 2.546, 5.77], [5.471, 4.987, 5.821], [0.204, 5.222, 5.59], [9.85, 6.064, 7.909], [5.563, 7.774, 9.801], [6.936, 2.099, 9.865], [1.816, 9.819, 9.713], [6.724, 6.075, 7.882], [6.507, 6.457, 9.484], [10.451, 4.386, 10.044], [3.672, 3.741, 10.61], [0.492, 4.243, 11.557], [9.876, 7.841, 5.943], [8.093, 5.905, 5.781], [4.419, 9.426, 11.735], [2.8, 4.302, 5.709], [1.184, 4.244, 7.783], [7.595, 6.689, 12.277], [6.373, 1.276, 11.149], [1.562, 6.294, 9.439], [2.234, 1.89, 9.687], [5.724, 0.973, 13.767], [4.731, 4.032, 9.388], [5.588, 5.209, 10.013], [3.598, 0.368, 7.994], [8.024, 10.09, 8.738], [1.964, 6.716, 10.957], [6.028, 7.349, 12.305], [4.524, 2.376, 6.305], [1.084, 0.961, 6.073], [5.212, 10.276, 5.989], [9.383, 9.387, 6.185], [8.68, 9.451, 11.62], [9.648, 4.114, 12.446], [3.681, 1.499, 12.002], [1.238, 4.073, 6.171], [2.177, 0.593, 8.783], [4.113, 4.438, 7.962], [2.778, 9.878, 17.018], [6.049, 7.687, 5.974], [3.539, 6.965, 11.059], [2.629, 0.649, 5.593], [7.947, 9.48, 10.198], [6.863, 1.144, 12.696], [6.734, 9.429, 7.975], [9.28, 9.691, 7.79], [1.032, 0.646, 7.661], [7.949, 3.205, 10.494], [1.455, 2.983, 11.839], [1.07, 7.972, 11.4], [10.432, 10.447, 5.492], [4.257, 4.004, 6.405], [7.973, 10.447, 12.705], [7.718, 2.526, 13.037], [1.109, 9.55, 11.137], [10.123, 10.141, 11.312], [0.467, 5.274, 8.803], [3.51, 10.467, 12.617], [8.14, 6.442, 13.848], [1.924, 10.266, 12.296], [6.55, 6.152, 6.288], [5.263, 10.105, 23.014], [7.728, 8.686, 21.672], [2.713, 10.228, 23.128], [7.094, 10.318, 19.452], [1.653, 0.25, 19.41], [-0.112, 1.368, 21.054], [4.632, 4.779, 16.73], [10.236, 10.256, 23.171], [9.564, 1.682, 22.818], [6.97, 0.953, 16.265], [-0.172, 8.464, 20.972], [0.866, 3.247, 19.442], [9.332, 5.019, 22.685], [8.749, 7.985, 12.187], [1.529, 6.498, 19.355], [7.406, 6.88, 19.728], [7.802, 8.618, 17.333], [-0.067, 5.188, 20.987], [2.824, 6.886, 23.055], [7.753, 4.834, 21.501], [6.699, 1.672, 18.637], [0.328, 3.345, 22.964], [8.197, 6.711, 23.146], [6.484, 10.29, 21.445], [8.67, 4.652, 18.424], [8.696, 1.728, 17.956], [5.275, 5.289, 20.971], [1.55, 10.656, 15.514], [5.292, 1.63, 21.209], [8.782, 8.287, 19.159], [3.968, 8.568, 22.566], [1.658, 3.341, 21.439], [5.068, 0.47, 15.683], [2.48, 8.595, 21.152], [1.369, 10.292, 21.521], [0.475, 4.592, 16.722], [4.02, 1.382, 22.819], [-0.019, 1.42, 18.966], [3.196, 4.359, 15.209], [9.39, 8.361, 22.723], [0.137, 6.771, 23.027], [5.191, 8.635, 20.922], [2.558, 5.133, 21.211], [5.973, 4.92, 15.345], [5.545, 2.072, 23.826], [6.906, 4.748, 19.297], [5.253, 9.04, 15.753], [8.415, 3.291, 23.527], [6.694, 6.66, 21.628], [1.879, 3.259, 16.077], [7.803, 1.201, 22.097], [7.042, 2.907, 20.105], [4.087, 5.269, 22.72], [3.454, 8.086, 15.282], [1.158, 2.023, 14.631], [3.323, 1.543, 15.996], [5.532, 5.815, 18.235], [3.244, 3.346, 22.889], [9.748, 9.998, 18.511], [3.568, 7.162, 13.665], [3.204, 3.308, 17.758], [5.316, 7.098, 23.002], [2.498, 1.477, 21.297], [1.451, 6.796, 21.457], [0.091, 5.17, 18.685], [1.081, 1.52, 17.224], [5.776, 4.624, 23.506], [9.854, 7.042, 18.216], [3.02, 1.23, 18.099], [9.978, 10.376, 15.498], [8.591, 10.374, 16.849], [6.605, 3.139, 22.587], [4.567, 4.979, 13.178], [3.693, 6.66, 16.602], [7.133, 4.981, 12.268], [3.47, 10.27, 14.218], [5.221, 8.389, 18.389], [6.99, 7.31, 15.528], [1.613, 8.364, 18.181], [4.945, 0.749, 17.931], [3.554, 5.692, 19.199], [1.51, 8.662, 15.067], [8.129, 3.727, 15.96], [0.02, 6.774, 14.616], [9.94, 1.338, 13.52], [6.176, 3.434, 17.692]]}, "run_times": ["melt and quench of 2 cells with the learned potential PET-MAD, 64 runs (158 atoms): 1,926 to 5,491 s each on 4 vCPUs (AMD EPYC, Intel Xeon).", "r²SCAN relaxation, 122 runs (158 atoms): 113 to 1,238 s each on 16 vCPUs (AMD EPYC, Intel Xeon).", "HSE06 single point, 3 runs (158 atoms): 436 to 869 s each on 16 vCPUs (AMD EPYC, Intel Xeon)."]}